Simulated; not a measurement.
{"formula": "VSb2O5", "space_group": "Pnma", "property": "vacancy", "of": {"defect": "O vacancy", "site": ["O", "4c", 0.1586, 0.25, 0.7936], "charge": 0}, "method": {"name": "r²SCAN+U (U = 1 eV on V) supercell, relaxed in a fixed cell", "program": "dft", "known_error": ""}, "notes": ["It is in an antiferromagnetic supercell of 128 atoms that repeats every 11.0 Å.", "With a U, the energy of elemental O has a shift that is fitted to measured formation enthalpies.", "In the compound the chemical potential of O is at most its element's, and wherever it is lower, the vacancy costs less by as much.", "Only the neutral defect was calculated, though in a crystal with a gap a charged one may cost less.", "An element's sites are numbered in the order in which the structure lists them.", "The values leave out spin–orbit coupling.", "The remaining notes are on the crystal's structure and ground state.", "r²SCAN+U can choose the wrong magnetic order, or give one to a crystal that really has none.", "A U can give moments to a compound with one d electron that really has none, as it does the metal SrVO₃, and VO₂, whose ions really pair."], "values": {"formation_energy_with_its_atom_put_in_its_element_eV": 3.88, "element_as": "O₂'s fitted energy", "change_of_net_moment_muB": 2.0}, "structure": {"cell": {"a": 5.511, "b": 17.935, "c": 4.875}, "sites": [["V", "4c", 0.1723, 0.25, 0.1208], ["Sb", "8d", 0.1777, 0.5891, 0.9678], ["O", "4c", 0.1586, 0.25, 0.7936], ["O", "8d", 0.0763, 0.6787, 0.7426], ["O", "8d", 0.1342, 0.0439, 0.1604]], "relaxed_in": "r²SCAN+U (U = 1 eV on V)", "starting_structure": "a measured one from the Crystallography Open Database"}, "ground_state": {"method": "r²SCAN+U", "program": "dft", "energy_above_hull_meV_per_atom": 15, "magnetic_order": "antiferromagnetic"}, "notes_on_the_results": {"notes": ["Of the sites that DFT relaxed, the cheapest is O1.", "Relaxing moves the nearest atom, V, by 0.27 Å inwards. The distances that shorten by 0.4 Å or more, to under 3.6 Å, are 1 O–V from 3.48 to 1.87 Å, 2 O–V from 3.28 to 2.75 Å, 1 O–V from 4.02 to 3.56 Å, 2 O–O from 3.31 to 2.77 Å, 2 O–O from 3.31 to 2.91 Å and 1 O–O from 5.12 to 3.48 Å. One further O atom moves by 1.4 Å.", "The crystal's gap in r²SCAN+U is 2.38 eV, and the vacancy leaves 1.0 electrons in it, about 0.6 eV above the valence band, and 1.0 empty states in it, about 2.1 eV above the valence band. Further filled levels lie up to about 0.2 eV above the valence band.", "Taken as a simple anion's, the vacancy frees two electrons. A U can hold them on single atoms, so relaxations were started with them on chosen atoms, and with none chosen. In the lowest, they go mainly to 1 V at 1.6 Å and 1 V at 3.4 Å from the empty site. The moment within those atoms' spheres is 1.4 to 1.5 μB, against 0.7 in the crystal. Every start ended in that state. Other placements may be lower.", "A learned potential (PET-OMat) gave DFT its first guess. It also pushed the atoms around this vacancy to look for other minima, and the lowest that it reached in that way led DFT to the same energy as another starting structure. Further sites were relaxed only with that potential, which puts O3, another O3, O2 and another O2 higher, though it can misrank them."]}, "run_times": {"this_property": ["The learned potential PET-OMat, relaxations of a supercell with a vacancy (127 atoms, 5 defect positions): 5.5 min on 16 vCPUs (AMD EPYC).", "r²SCAN+U relaxation in a fixed cell, 8 runs (3 k-points, spin-polarised): from 2.6 min (128 atoms, 7 steps) to 7.4 min (127 atoms, 20 steps) on 16 vCPUs (AMD EPYC), summing to 42 min.", "r²SCAN+U single point, 3 runs (spin-polarised): from 16 s (64 atoms, 6 k-points) to 4.9 min (127 atoms, 15 k-points) on 16 vCPUs (AMD EPYC), summing to 5.8 min.", "Together these used 14 vCPU-hours.", "Its runs, timed or not, include those on the perfect crystal, but not any shared ones behind its element's energy."]}}